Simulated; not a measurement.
{"formula": "CaFeInO4", "space_group": "Cmcm", "property": "band gap", "method": {"name": "HSE06, without phonons or spin–orbit coupling", "program": "dft", "known_error": "In our tests on 44 magnetic insulators of 3d metals, HSE06 missed the measured gap, mostly an edge of absorption, by 0.7 eV on average, and was usually too wide."}, "notes": ["Whether the gap is direct is judged in the zone of the magnetic cell, which is twice as large as the crystal's primitive cell and folds its bands.", "Excitations within a partly filled d shell can absorb light far below this gap.", "HSE06 with spin–orbit coupling isn't set up here for magnets.", "Spin–orbit coupling, which is left out, may change this gap.", "The remaining notes are on the crystal's structure and ground state.", "r²SCAN+U can choose the wrong magnetic order, or give one to a crystal that really has none."], "values": {"band_gap_eV": 3.14, "gap_type": "direct", "least_direct_gap_eV": 3.14, "band_gap_with_spin_orbit_eV": null, "sizes_of_the_largest_moments_within_atomic_spheres_μB": {"Fe": 3.8, "O": 0.16}}, "structure": {"cell": {"a": 6.122, "b": 9.593, "c": 6.683}, "sites": [["Ca", "4a", 0, 0, 0], ["Fe", "4c", 0, 0.3526, 0.25], ["In", "4c", 0, 0.6561, 0.25], ["O", "8f", 0, 0.2432, 0.0185], ["O", "8g", 0.2291, 0.4898, 0.25]], "relaxed_in": "r²SCAN+U (U = 2.5 eV on Fe)", "starting_structure": "a calculated one from the Alexandria database"}, "ground_state": {"method": "r²SCAN+U", "program": "dft", "energy_above_hull_meV_per_atom": 128, "band_gap_eV": 2.09, "magnetic_order": "antiferromagnetic"}, "run_times": {"this_property": ["HSE06 single point with band energies (28 atoms, 32 k-points, bands at 1 k-point, spin-polarised): 62 s on 16 vCPUs (AMD EPYC)."]}}